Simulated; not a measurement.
{"formula": "Ba4TeAt4", "space_group": "C2/m", "property": "electric field gradients and quadrupole couplings", "method": {"name": "r²SCAN+rVV10", "program": "dft", "known_error": "In our tests on 74 crystals, 83 quadrupole couplings of various elements lay typically 10% from the measured ones, and within 25% four times in five, though small ones can be far off."}, "notes": ["The gradients are for atoms at rest. Vzz is the tensor's principal value of largest size. A coupling is the size of eQVzz/h, for the isotope's tabulated quadrupole moment Q (Stone, IAEA, INDC(NDS)-0833, 2021). A site's number counts its element's sites in the structure's order.", "Spin–orbit coupling is left out, which can move the gradients at and beside Te and At. In our tests it moved some heavy elements' by next to nothing, and Bi's in Bi₂Se₃ by over half.", "We haven't compared a gradient at At1 and At2 with measurement, so the known error doesn't cover it.", "The remaining notes are on the crystal's structure and ground state.", "Nearly all the compounds of At from which the hull is built are copies of like elements' compounds, so a missing competing phase is likelier than usual.", "Spin–orbit coupling, left out unless a result names it, is strong in At. In our r²SCAN tests it raised four astatides' formation energies by 0.2 eV per At atom, lowered KAtF₄'s by as much, and narrowed the astatides' gaps by up to 0.9 eV."], "structure": {"cell": {"a": 16.052, "b": 4.975, "c": 12.116, "beta": 119.52}, "sites": [["Ba", "4i", 0.1895, 0, 0.2946], ["Ba", "4i", 0.3976, 0, 0.084], ["Te", "2a", 0, 0, 0], ["At", "4i", 0.1837, 0, 0.7742], ["At", "4i", 0.4093, 0, 0.5921]], "relaxed_in": "r²SCAN+rVV10", "starting_structure": "a guess, made by putting other elements into another crystal's structure, with its cell estimated from like compounds, by learned potentials and a fit to DFT's volumes"}, "values": {"sites": {"Ba1": {"Vzz_1e21_V_per_m2": -3.97, "asymmetry": 0.02, "Vzz_axis": "along its bonds to At and Te", "isotope": "137Ba", "quadrupole_coupling_size_MHz": 22.6, "highest_NQR_line_MHz": 11.3}, "Ba2": {"Vzz_1e21_V_per_m2": 3.62, "asymmetry": 0.33, "Vzz_axis": "towards a neighbouring At", "isotope": "137Ba", "quadrupole_coupling_size_MHz": 20.7, "highest_NQR_line_MHz": 10.5}, "Te": {"Vzz_1e21_V_per_m2": 1.22, "asymmetry": 0.09}, "At1": {"Vzz_1e21_V_per_m2": -9.97, "asymmetry": 0.1}, "At2": {"Vzz_1e21_V_per_m2": 9.87, "asymmetry": 0.46}}}, "ground_state": {"method": "r²SCAN+rVV10", "program": "dft", "energy_above_hull_meV_per_atom": 21, "magnetic_order": "none"}, "notes_on_the_results": {"notes": ["At Te, At1 and At2, a coarser mesh of k-points may change the gradient by up to a quarter, or by 0.04 × 10²¹ V/m² where it is small."]}, "run_times": {"this_property": ["r²SCAN+rVV10 single point with electric field gradients, 2 runs (9 atoms): 51 s (480 k-points) and 85 s (960 k-points) on 16 vCPUs (Intel Xeon)."]}}